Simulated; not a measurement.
{"formula": "Ba2BiInO6", "space_group": "Fm-3m", "property": "Seebeck coefficient against doping and temperature", "of": {"carriers": "electrons"}, "method": {"name": "Boltzmann equation at a constant relaxation time, on HSE06's bands with spin–orbit coupling, as our own script fitted them to its levels and r²SCAN's", "program": "The DFT code and BoltzTraP2 26.3.1", "known_error": "In our tests on five undoped semimetals at 300 K, it had the wrong sign in two, and missed the measured coefficients by 8 to 79 μV/K, while it gave another, Fe₂VAl, a false gap of about 1 eV. In later tests with the DFT code on ScAs and WSi₂, whose bands overlap by over 1 eV, it had the right signs, and missed their small coefficients by up to 7 μV/K. In our tests on 16 doped crystals with gaps under 1 eV in r²SCAN, it missed 66 measured coefficients by 20 μV/K in the median, and nine in ten by under 70."}, "notes": ["BoltzTraP2 interpolated the bands from 100 k-points that symmetry leaves distinct, and misses further points near the edges by about 3 meV.", "Each mass is that of one parabolic band with as many electrons and the same conductivity or Seebeck coefficient. Those are of the electrons alone, and count the undoped crystal's own among them.", "While one sign of carrier conducts, the coefficient depends on how the relaxation time changes with energy, and not on its length. The second set of values has scattering in proportion to the density of states, which in doped crystals missed measurements by more, nearly always falling short, and sometimes had the wrong sign.", "The highest power factor is sought among the dopings of 10¹⁷ to 10²¹ per cm³ that give the coefficient the carriers' own sign, and leave the Fermi level within 0.5 eV of the gap.", "Doping only moves the Fermi level in the static crystal's bands, which is crude at 10²¹ per cm³. Phonon drag and polarons are left out, and whether the crystal can be so doped or so heated isn't calculated.", "The remaining notes are on the crystal's structure and ground state.", "The ground state's two gaps alone don't show whether spin–orbit coupling has inverted the bands.", "The gap of an oxide of Zn, Cd, In or tetravalent Sn in r²SCAN is often half the real one."], "caution": "Some of these results are doubtful; see the notes after them.", "structure": {"cell": {"a": 8.463}, "sites": [["Ba", "8c", 0.25, 0.25, 0.25], ["Bi", "4a", 0, 0, 0], ["In", "4b", 0.5, 0.5, 0.5], ["O", "24e", 0.247, 0, 0]], "relaxed_in": "r²SCAN", "starting_structure": "a calculated one from the Materials Cloud three-dimensional crystals database, as copied in the data set Massive Atomic Diversity"}, "values": {"net_doping_per_cm3": [1e+18, 1e+19, 1e+20, 1e+21], "seebeck_coefficient_microvolt_per_K": {"300 K": [-251, -92, -24, null], "600 K": [-341, -160, -48, null], "900 K": [-371, -207, -71, null]}, "seebeck_coefficient_with_scattering_by_density_of_states_microvolt_per_K": {"300 K": [-202, -59, -10, null], "600 K": [-288, -114, -21, null], "900 K": [-331, -155, -34, null]}, "conductivity_over_relaxation_time_1e18_per_ohm_m_s": {"300 K": [0.18, 1.7, 14, null], "600 K": [0.17, 1.7, 14, null], "900 K": [0.18, 1.6, 13, null]}, "undoped_seebeck_coefficient_microvolt_per_K": {"600 K": -508, "900 K": -340}, "undoped_seebeck_coefficient_with_scattering_by_density_of_states_microvolt_per_K": {"600 K": -681, "900 K": -428}, "undoped_conductivity_over_relaxation_time_1e18_per_ohm_m_s": {"600 K": 0.0019, "900 K": 0.065}, "undoped_carriers_of_each_sign_per_cm3": {"600 K": 9900000000000000.0, "900 K": 3.5e+17}, "fermi_level_above_the_conduction_band_bottom_eV": {"300 K": [0.0, 0.1, 0.45, null], "600 K": [-0.07, 0.08, 0.44, null], "900 K": [-0.15, 0.05, 0.43, null]}, "conductivity_mass_in_electron_masses": {"300 K": [0.15, 0.16, 0.21, null], "600 K": [0.16, 0.17, 0.21, null], "900 K": [0.17, 0.18, 0.21, null]}, "seebeck_mass_in_electron_masses": {"300 K": [0.15, 0.15, 0.17, null], "600 K": [0.15, 0.15, 0.17, null], "900 K": [0.16, 0.16, 0.18, null]}, "highest_power_factor_over_relaxation_time_1e10_W_per_m_K2_s": {"300 K": 1.6, "600 K": 4.3, "900 K": 7.8}, "doping_at_that_power_factor_per_cm3": {"300 K": 5e+18, "600 K": 2e+19, "900 K": 3e+19}, "seebeck_coefficient_at_that_power_factor_microvolt_per_K": {"300 K": -132, "600 K": -132, "900 K": -133}, "gap_of_these_bands_eV": 0.89}, "ground_state": {"method": "r²SCAN", "program": "dft", "energy_above_hull_meV_per_atom": 0, "magnetic_order": "none"}, "notes_on_the_results": {"notes": ["The bands are r²SCAN's, corrected by a fit to HSE06's own levels at 70 k-points. Near the edges the fit misses a point that is left out of it by about 16 meV, on average.", "The bands have a gap of 0.89 eV, against a gap of 0.11 eV in r²SCAN with spin–orbit coupling. HSE06 was made self-consistent on a thin k-mesh, which can widen a narrow gap by about 0.05 eV.", "Within 0.3 eV of their bottom, the conduction bands have minima at Γ (one valley). Near the valence band's top the fit misses one of HSE06's own levels by 53 meV.", "The undoped crystal's own electrons and holes change the coefficient by 10 μV/K or more up to 10¹⁸ per cm³ at 900 K, and the second set's often at heavier doping and lower temperature too. Those values hang on the gap, and on giving electrons and holes the same relaxation time.", "The undoped values hang on the gap, and the coefficient above all on the assumption that electrons and holes have the same relaxation time. At 600 K they hold only for a perfect crystal, since a real one's defects can outnumber so few carriers. At 600 K the coefficient can be tens of μV/K off, since the sums count no state over 18 kT from the Fermi level. At 300 K the gap is too wide for the sums to give them.", "A null Seebeck coefficient at one doping is where the Fermi level would lie over 0.5 eV beyond the gap, which wasn't calculated."]}, "run_times": {"this_property": ["r²SCAN+SOC single point with band energies, 7 runs (10 atoms, 7×7×7 k-mesh): from 8 s (bands at 2 k-points) to 17 s (bands at 76 k-points) on 16 vCPUs (AMD EPYC), summing to 73 s.", "Gaussian-process model of a hybrid's correction to the bands, 4 runs: 1 to 3 s each on 4 vCPUs (Intel Xeon), summing to 7 s.", "HSE06+SOC single point with band energies, 3 runs (10 atoms, 3×3×3 k-mesh, light settings): from 66 s (bands at 20 k-points) to 1.7 min (bands at 26 k-points) on 16 vCPUs (AMD EPYC), summing to 4.0 min.", "BoltzTraP2, band interpolation and Boltzmann transport (10 atoms, 12 bands, 100 irreducible k-points): 13 s on 4 vCPUs (Intel Xeon).", "BoltzTraP2, band interpolation and search for valleys (10 atoms, 12 bands, 100 irreducible k-points): 12 s on 4 vCPUs (Intel Xeon).", "Together these used 86 vCPU-minutes."]}}